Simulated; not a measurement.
{"formula": "Sc4HfIn5", "space_group": "P4/mmm", "property": "optical response and colour of a metal", "method": {"name": "r²SCAN", "program": "dft", "known_error": "In our tests on 21 metals, its reflectance near 633 nm missed the measured one by 4 percentage points in the median, but by 19 to 28 in copper, TiN and AuAl₂, and in an earlier test by 38 in VN."}, "notes": ["The spectrum is that of independent particles, without local fields or spin–orbit coupling. The free electrons' damping isn't calculated, but taken as 0.1 eV. The transitions between bands are smeared by 0.1 eV, and their lifetimes, which would smooth peaks and dips, are left out.", "A reflectance is a flat surface's at normal incidence, and the colour is that of its mirror reflection in daylight. They and ε are means over polarisations. The film is free-standing and has that mean ε, and the sunlight is AM1.5G. The sphere is far smaller than the wavelength, and a value for a range is a mean over photon energy.", "These are the figures of the magnetic order that is given, and can change much with that order. The plasma energy and colour can be far off if the moments are false.", "The lowest plasmon is taken as the first energy at which ε₁ rises through zero with an ε₂ under 2, or under 5 if that zero is sharp. The strongest peak of energy loss can lie far higher. Over 8 eV ε₁ often grazes zero, so the plasmon can be many eV wide, and another zero could have counted. Its energy hasn't been tested against measurement.", "The remaining notes are on the crystal's structure and ground state.", "r²SCAN can give a metal moments that are too large, or that the real one lacks, and can choose the wrong order."], "caution": "The crystal's structure or ground state is in some doubt; see the notes after the results.", "values": {"unscreened_plasma_energy_of_free_electrons_eV": 3.62, "least_unscreened_plasma_energy_over_polarisations_eV": 2.32, "polarisation_of_plasmon_and_onset": "across c", "lowest_plasmon_eV": 13.38, "interband_onset_eV": null, "reflectance_percent": {"450 nm": 48, "550 nm": 47, "633 nm": 47, "650 nm": 47}, "permittivity_at_633_nm": {"ε1": 5.0, "ε2": 17}, "interband_ε2": {"0.5 eV": 43, "0.75 eV": 29, "1 eV": 24, "1.25 eV": 17, "1.5 eV": 14, "2 eV": 17, "3 eV": 15, "5 eV": 11}, "colour_CIELAB": {"L*": 74, "a*": 0, "b*": -1, "C*": 1}, "sunlight_absorbed_by_an_opaque_piece_percent": 47, "daylight_through_a_10_nm_film_percent": 26, "width_of_hyperbolic_range_eV": 0.0, "absorption_of_a_small_sphere_in_water_um2_per_um3": {"400 to 700 nm": 14, "700 to 1350 nm": 7.5}, "mean_interband_ε2_from_800_to_2500_nm": 24}, "structure": {"cell": {"a": 3.167, "c": 21.963}, "sites": [["Sc", "2g", 0, 0, 0.1988], ["Sc", "2g", 0, 0, 0.3997], ["Hf", "1a", 0, 0, 0], ["In", "1d", 0.5, 0.5, 0.5], ["In", "2h", 0.5, 0.5, 0.0991], ["In", "2h", 0.5, 0.5, 0.2996]], "relaxed_in": "r²SCAN", "starting_structure": "a calculated one from the Alexandria database"}, "ground_state": {"method": "r²SCAN", "program": "dft", "energy_above_hull_meV_per_atom": 1, "magnetic_order": "antiferromagnetic", "kind_of_order_is_decided_in_this_method": false}, "notes_on_the_results": {"notes": ["The free electrons' plasma energy is 3.62 eV (4.1 across c and 2.3 along c). The plasmon is given for light polarised across c, where the crystal conducts best. That polarisation's ε₁ first rises through zero at 1.42 eV, but with an ε₂ of 17 that is too damped to count as a plasmon. The lowest zero that is sharp, or has little loss, is the plasmon at 13.38 eV.", "Up to 8 eV, the mean ε₂ of the transitions between bands has a local peak of 13 at 4.6 eV. For light polarised across c, the ε₂ of the transitions between bands is already over 1 at 0.3 eV, the lowest energy that is looked at, so no onset is given. A clear window, in which it stays under 1 just above the plasmon, is looked for only where the plasmon lies under 5 eV.", "At 633 nm, depending on the polarisation, it reflects 47% across c and 49% along c, a contrast of 2 points.", "The absorption of a small sphere of it in water has no strong, clear peak between 0.5 and 5 eV, but rises to 43 μm² per μm³ by 5 eV. The sphere's plasmon needs ε₁ near −3.5 and a small ε₂.", "From 4.42 eV to 5.39 eV, ε₁ is negative for one polarisation and positive for another, and that is the widest of several such stretches. But to count as hyperbolic it has to be larger in size than ε₂ in both, and no such range is 0.05 eV wide. Within that stretch it comes nearest at 4.76 eV, where ε is −3.9 + 14i across c and 2.1 + 10i along c.", "The remaining notes are on the crystal's structure and ground state.", "The magnetic order is undecided, since the lowest states are too close to rank with confidence."]}, "run_times": {"this_property": ["r²SCAN single point with independent-particle optics (10 atoms, 484 k-points, 242-point k-mesh for the optics, 158 bands, k·p interpolation between the k-points, spin-polarised): 1.8 min on 16 vCPUs (AMD EPYC)."]}}